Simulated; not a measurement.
{"formula": "AuCl5", "space_group": "Cmcm", "property": "refractive index and optical absorption", "method": {"name": "r²SCAN+rVV10 by independent particles, moved to HSE06's gap, without excitons, local fields, phonons or spin–orbit coupling", "program": "dft", "known_error": "In our tests on 54 crystals with direct gaps over 1.2 eV, it missed the refractive index measured below the gap by 3% on average, while Abbe numbers were about a quarter too high, and absorption near the edge was often only half the measured."}, "notes": ["The onsets share the error of HSE06's gap. In our one test on a compound with trivalent Cu, Ag or Au, the mixed-valent AgO, HSE06's gap was a few tenths of an eV narrower than the measured one, though it often overstates other metals' gaps between d levels.", "Coordinates of k are in the reciprocal axes of the conventional cell.", "The remaining notes are on the crystal's structure and ground state.", "DFT overbinds the Cl₃⁻ ion. In our test of the free ion, Cl⁻ and Cl₂ bind by 1.07 eV in CCSD(T), but by 1.50 in r²SCAN and 1.29 in HSE06. So a crystal that holds it can seem more stable than it is, by about that difference for each ion. In our tests on three salts of Br₃⁻ and I₃⁻, which are measured from the solid halogens, r²SCAN and HSE06 differed by under 0.1 eV, against 0.6 to 0.7 for those of F₃⁻."], "caution": "Some of these results are doubtful; see the notes after them.", "values": {"refractive_index_at_long_wavelengths": 2.22, "electronic_permittivity": 4.95, "refractive_index_at_589_nm": 2.45, "refractive_index_at_589_nm_by_polarisation": {"along a": 2.6, "along b": 2.42, "along c": 2.32}, "birefringence_at_long_wavelengths": 0.147, "birefringence_at_589_nm": 0.279, "abbe_number": null, "onset_of_direct_absorption_at_1_per_μm_eV": 2.32, "onset_above_band_gap_eV": 0.49, "onset_of_direct_absorption_at_10_per_μm_eV": 3.08, "direct_absorption_at_589_nm_per_μm": 0.58, "efficiency_of_an_ideal_solar_cell_0.5_μm_thick_by_direct_absorption_percent": 15.6}, "structure": {"cell": {"a": 7.637, "b": 7.601, "c": 11.152}, "sites": [["Au", "4c", 0, 0.2822, 0.25], ["Cl", "4a", 0, 0, 0], ["Cl", "8f", 0, 0.2918, 0.0435], ["Cl", "8g", 0.2, 0.7725, 0.25]], "relaxed_in": "r²SCAN+rVV10", "starting_structure": "a calculated one from the Open Quantum Materials Database"}, "ground_state": {"method": "r²SCAN+rVV10", "program": "dft", "energy_above_hull_meV_per_atom": 65, "magnetic_order": "none"}, "notes_on_the_results": {"notes": ["Every transition is moved up by 0.97 eV, which makes the least direct gap 1.84 eV, as in HSE06. That is also its band gap, to within 0.02 eV.", "The transition across r²SCAN+rVV10's least direct gap, at the zone-boundary point k = (1, 0, 0), is weak: its Kane energy 2|p|²/m is 0.02 eV, as a mean over polarisations (0.05 along a, 0.00 along b and 0.00 along c). The first transition at that point whose mean Kane energy is 1 eV or more lies 1.65 eV higher.", "Direct absorption that is under 1 per μm, but can still matter in a thick piece, begins at the least direct gap of 1.84 eV.", "Some polarisation reaches 1 per μm at 1.99 eV, and at 2.82 eV all of them do, a spread of 0.83 eV. By axis, it is first reached at 1.99 eV along a, 2.82 eV along b and 2.58 eV along c.", "Up to 9 eV, the mean ε₂, smoothed by 0.1 eV, has peaks of 6.4 at 3.6 eV, 7.3 at 4.3 eV and 2.4 at 7.9 eV.", "Light of 589 nm lies above the direct gap, so the index there is the real part of a complex one, which we haven't tested and which can change fast with the wavelength. The mean index rises by 0.2022 from 656 to 486 nm, for an Abbe number of 7.2, which doesn't count, since the crystal absorbs at or near those wavelengths.", "Sunlight (AM1.5G) offers 18.7 mA/cm² above the band gap of 1.83 eV, of which a film 500 nm thick on a mirror, with no reflection at its front, absorbs 11.1. With only the radiative loss of a perfect absorber with that gap, a film's efficiency would be 15.6%. That is as uncertain as the absorption near the edge.", "The shift exceeds the gap that it corrects, so the strength of the absorption near the edge is uncertain. Local fields would lower the index and the absorption most for light polarised perpendicular to its chains. If p, d or f levels of Au form a band edge, spin–orbit coupling mixes them, which can brighten a weak or forbidden transition, though not one that parity forbids, and can shrink the spread between polarisations.", "Spin–orbit coupling, which is left out, widens the least direct gap by 0.06 eV, and may move the onsets by as much.", "In hindsight, the test on AgO probably shows no error of HSE06's.", "The remaining notes are on the crystal's structure and ground state.", "The crystal's relaxation began in space group Cmc2_1 with 12 atoms in the primitive cell, and ended within 0.03 Å of the higher symmetry of space group Cmcm.", "In our tests on compounds of Rh, Ir, Pd, Pt or Au with oxygen or a halogen, so narrow a gap in r²SCAN+rVV10 was typically 45 to 65% narrower than HSE06's, which may itself be too wide."]}, "run_times": {"this_property": ["HSE06 single point with band energies (12 atoms, 75 k-points, bands at 4 k-points): 20 s on 16 vCPUs (AMD EPYC).", "r²SCAN+rVV10 single point with independent-particle optics (12 atoms, 100 k-points, 50-point k-mesh for the optics, 113 bands, k·p interpolation between the k-points): 87 s on 4 vCPUs (Intel Xeon).", "r²SCAN+rVV10 single point with independent-particle optics (12 atoms, 100 k-points, 1 k-point for the optics, 19 empty bands): 56 s on 4 vCPUs (Intel Xeon).", "Together these used 15 vCPU-minutes."]}}